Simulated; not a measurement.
{"formula": "Ba(NH2)2", "space_group": "I4_1/amd", "property": "electric field gradients and quadrupole couplings", "method": {"name": "r²SCAN", "program": "dft", "known_error": "In our tests on 74 crystals, 83 quadrupole couplings of various elements lay typically 10% from the measured ones, and within 25% four times in five, though small ones can be far off."}, "notes": ["The gradients are for atoms at rest. Vzz is the tensor's principal value of largest size. A coupling is the size of eQVzz/h, for the isotope's tabulated quadrupole moment Q (Stone, IAEA, INDC(NDS)-0833, 2021).", "Our tests had no ²H, and no ¹⁴N in a molecule. Where water or a CH₃, NH₃ or NH₄ group turns, a measured coupling is an average, and can be far smaller.", "The remaining notes are on the crystal's structure and ground state.", "The gap in r²SCAN is typically 20 to 30% too narrow, by our tests."], "caution": "The crystal's structure or ground state is in some doubt; see the notes after the results.", "values": {"sites": {"Ba": {"Vzz_1e21_V_per_m2": -7.22, "asymmetry": 0.0, "isotope": "137Ba", "quadrupole_coupling_size_MHz": 41.2, "highest_NQR_line_MHz": 20.6}, "N": {"Vzz_1e21_V_per_m2": -7.77, "asymmetry": 0.78, "Vzz_axis": "at right angles to c", "isotope": "14N", "quadrupole_coupling_size_MHz": 3.84, "highest_NQR_line_MHz": 3.63}, "H": {"Vzz_1e21_V_per_m2": 3.78, "asymmetry": 0.09, "isotope": "2H", "quadrupole_coupling_size_MHz": 0.261, "highest_NQR_line_MHz": 0.202}}}, "structure": {"origin_choice": 2, "cell": {"a": 5.842, "c": 11.877}, "sites": [["Ba", "4a", 0, 0.75, 0.125], ["N", "8e", 0, 0.25, 0.1098], ["H", "16h", 0, 0.1126, 0.5866]], "relaxed_in": "r²SCAN", "starting_structure": "a calculated one, made by putting other elements into a structure from the Materials Project or the Crystallography Open Database and relaxing it with the learned potential PET-OMat"}, "ground_state": {"method": "r²SCAN", "program": "dft", "energy_above_hull_meV_per_atom": 16, "magnetic_order": "none"}, "notes_on_the_results": {"notes": ["By Löwdin's projections, N's p orbital along the axis of Vzz holds 1.72 electrons, and the two across it 1.35 each on average. These counts move charge from anions to cations, so they compare only between sites with like neighbours, and to about 0.03 electron. In our tests such counts followed large changes of a gradient, but not always those of about 10%.", "The remaining notes are on the crystal's structure and ground state.", "The crystal lies 16 meV per atom above another structure of this formula, one from our own calculations in space group P-1."]}, "run_times": {"this_property": ["r²SCAN single point with electric field gradients (14 atoms, 200 k-points): 4 s on 4 vCPUs (AMD EPYC).", "r²SCAN single point (14 atoms, 200 k-points): 4 s on 4 vCPUs (AMD EPYC).", "Together these used 32 vCPU-seconds."]}}